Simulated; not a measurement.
{"material": "amorphous Si₂Y₂O₇ on 4H-SiC", "family": "amorphous insulators on GaN and silicon carbide", "design": {"channel": "4H-SiC", "host": "Y", "guest": "Si", "share": 0.5, "nitrogen": 0}, "what": "one periodic stack of amorphous Si₂Y₂O₇ and 4H-SiC(0001), with two interfaces", "formula": "Y18C120H24O75Si138", "method": "Quenched from the melt with the learned potential PET-MAD, and partly relaxed in r²SCAN with the channel's inner planes held. The barriers use this stack's line-up, HSE06 edges for the channel, and dielectric-dependent PBE0 edges for the vibrating glass. The channel is two mirrored halves, whose backs are capped with hydrogen and face each other across a gap.", "check_against_measurements": {"summary": "Barriers for holes were compared with 18 photoemission values from three groups, mostly of simple oxides on GaN. A change of insulator within one group's values was 0.63 eV off, against 1.03 eV for predicting no change, but among the metal oxides alone it was hardly better than predicting no change. Barriers for electrons failed the same check (1.6 eV off, no better than no change), and oxynitrides, the interface's own dipole and the other properties are unchecked.", "properties": {"barrier for holes": {"bar": "missed, with an error in a change of 0.63 eV, where 0.5 was allowed and predicting no change gives 1.03", "least_change_taken_as_resolved": "0.65 eV"}}, "failed": {"barrier for electrons": "an error in a change of 1.63 eV, against a bar of 0.50 and 1.60 for predicting no change"}}, "known_limit": "Against 12 measured cases on GaN and SiC, ten of this method's conduction edges were within about 0.8 eV, as often high as low. MgO's was about 3 eV too low, and that of an oxide of Al and Ti 1.5 eV too high. So a change in the barrier for electrons between insulators was no better than predicting none.", "caveats": ["By our own rule, a cell is partly crystallised if its cations' strongest Bragg peak is over half a perfect crystal's. Glassy ones have 0.15 to 0.4 of it, and some lie between.", "The hybrid's gaps of these glasses can miss those of real films by about 2 eV either way. Silica's is 9.9 eV against a measured 8.9 (Afanas'ev and Stesmans, 2000), and MgO's barriers on GaN are 2.3 eV for holes and 0.1 for electrons, against a measured 1.2 and 2.8 (Supardan and colleagues, 2019)."], "against_photoemission": "This very pair wasn't compared. In the check's SiO₂ on 4H-SiC, the insulator's conduction edge over the channel's valence edge is 0.13 eV above one group's measured value, and the barrier for holes is 0.88 eV above one group's measured value. This design may miss by another amount.", "quench_ps": 13.8, "partly_crystallised": false, "strongest_bragg_peak_of_the_cations": 0.238, "barriers_ev": {"electrons": 1.445, "holes": 2.714}, "r2scan_gap_at_one_k_point_ev": 2.967, "largest_force_left_ev_angstrom": 0.036, "structure_from_learned_potential": {"lattice_angstrom": [[9.228, 5.328, 0.0], [-9.228, 5.328, 0.0], [0.0, 0.0, 45.434]], "sites_fractional": [["Si", 0.0052, 0.506, 0.6037], ["Si", 0.1697, 0.8372, 0.6026], ["Si", 0.0003, 0.9995, 0.6035], ["Si", 0.1657, 0.3281, 0.6056], ["Si", 0.3352, 0.6719, 0.6061], ["Si", 0.3363, 0.1679, 0.6017], ["Si", 0.5005, 0.503, 0.603], ["Si", 0.6703, 0.8426, 0.6037], ["Si", 0.4998, 0.002, 0.6006], ["Si", 0.6687, 0.3377, 0.603], ["Si", 0.8314, 0.6675, 0.6037], ["Si", 0.8368, 0.1715, 0.6031], ["C", 0.1713, 0.6716, 0.5896], ["C", 0.3339, 0.0019, 0.5874], ["C", 0.1682, 0.1666, 0.5897], ["C", 0.3317, 0.5009, 0.5919], ["C", 0.5007, 0.8347, 0.5895], ["C", 0.5018, 0.3367, 0.5891], ["C", 0.6673, 0.6713, 0.5899], ["C", 0.8365, 0.005, 0.5891], ["C", 0.6685, 0.1707, 0.5897], ["C", 0.8349, 0.5029, 0.5898], ["C", 0.9992, 0.8314, 0.59], ["C", 0.0042, 0.3367, 0.5901], ["Si", 0.1679, 0.6677, 0.5481], ["Si", 0.333, 0.9999, 0.5468], ["Si", 0.1666, 0.1669, 0.548], ["Si", 0.3324, 0.5001, 0.5488], ["Si", 0.4996, 0.8328, 0.5479], ["Si", 0.5003, 0.334, 0.5475], ["Si", 0.6669, 0.6677, 0.548], ["Si", 0.8339, 0.001, 0.5478], ["Si", 0.6672, 0.1677, 0.5477], ["Si", 0.8337, 0.5008, 0.5479], ["Si", 0.9994, 0.8323, 0.548], ["Si", 0.0012, 0.3338, 0.5483], ["C", 0.1667, 0.5, 0.534], ["C", 0.3333, 0.8333, 0.534], ["C", 0.1667, 1.0, 0.534], ["C", 0.3333, 0.3333, 0.534], ["C", 0.5, 0.6667, 0.534], ["C", 0.5, 0.1667, 0.534], ["C", 0.6667, 0.5, 0.534], ["C", 0.8333, 0.8333, 0.534], ["C", 0.6667, 1.0, 0.534], ["C", 0.8333, 0.3333, 0.534], ["C", 0.0, 0.6667, 0.534], ["C", 0.0, 0.1667, 0.534], ["Si", 0.1667, 0.5, 0.4923], ["Si", 0.3333, 0.8333, 0.4923], ["Si", 0.1667, 1.0, 0.4923], ["Si", 0.3333, 0.3333, 0.4923], ["Si", 0.5, 0.6667, 0.4923], ["Si", 0.5, 0.1667, 0.4923], ["Si", 0.6667, 0.5, 0.4923], ["Si", 0.8333, 0.8333, 0.4923], ["Si", 0.6667, 1.0, 0.4923], ["Si", 0.8333, 0.3333, 0.4923], ["Si", 0.0, 0.6667, 0.4923], ["Si", 0.0, 0.1667, 0.4923], ["C", 0.1667, 0.6667, 0.4784], ["C", 0.3333, 0.0, 0.4784], ["C", 0.1667, 0.1667, 0.4784], ["C", 0.3333, 0.5, 0.4784], ["C", 0.5, 0.8333, 0.4784], ["C", 0.5, 0.3333, 0.4784], ["C", 0.6667, 0.6667, 0.4784], ["C", 0.8333, 0.0, 0.4784], ["C", 0.6667, 0.1667, 0.4784], ["C", 0.8333, 0.5, 0.4784], ["C", 0.0, 0.8333, 0.4784], ["C", 0.0, 0.3333, 0.4784], ["Si", 0.1667, 0.6667, 0.4369], ["Si", 0.3333, 0.0, 0.4369], ["Si", 0.1667, 0.1667, 0.4369], ["Si", 0.3333, 0.5, 0.4369], ["Si", 0.5, 0.8333, 0.4369], ["Si", 0.5, 0.3333, 0.4369], ["Si", 0.6667, 0.6667, 0.4369], ["Si", 0.8333, 0.0, 0.4369], ["Si", 0.6667, 0.1667, 0.4369], ["Si", 0.8333, 0.5, 0.4369], ["Si", 0.0, 0.8333, 0.4369], ["Si", 0.0, 0.3333, 0.4369], ["C", 1.0, 0.5, 0.4232], ["C", 0.1667, 0.8333, 0.4232], ["C", 0.0, 0.0, 0.4232], ["C", 0.1667, 0.3333, 0.4232], ["C", 0.3333, 0.6667, 0.4232], ["C", 0.3333, 0.1667, 0.4232], ["C", 0.5, 0.5, 0.4232], ["C", 0.6667, 0.8333, 0.4232], ["C", 0.5, 1.0, 0.4232], ["C", 0.6667, 0.3333, 0.4232], ["C", 0.8333, 0.6667, 0.4232], ["C", 0.8333, 0.1667, 0.4232], ["Si", 1.0, 0.5, 0.3815], ["Si", 0.1667, 0.8333, 0.3815], ["Si", 0.0, 0.0, 0.3815], ["Si", 0.1667, 0.3333, 0.3815], ["Si", 0.3333, 0.6667, 0.3815], ["Si", 0.3333, 0.1667, 0.3815], ["Si", 0.5, 0.5, 0.3815], ["Si", 0.6667, 0.8333, 0.3815], ["Si", 0.5, 1.0, 0.3815], ["Si", 0.6667, 0.3333, 0.3815], ["Si", 0.8333, 0.6667, 0.3815], ["Si", 0.8333, 0.1667, 0.3815], ["C", 0.1667, 0.6667, 0.3676], ["C", 0.3333, 0.0, 0.3676], ["C", 0.1667, 0.1667, 0.3676], ["C", 0.3333, 0.5, 0.3676], ["C", 0.5, 0.8333, 0.3676], ["C", 0.5, 0.3333, 0.3676], ["C", 0.6667, 0.6667, 0.3676], ["C", 0.8333, 0.0, 0.3676], ["C", 0.6667, 0.1667, 0.3676], ["C", 0.8333, 0.5, 0.3676], ["C", 0.0, 0.8333, 0.3676], ["C", 0.0, 0.3333, 0.3676], ["H", 0.1667, 0.6667, 0.3441], ["H", 0.3333, 0.0, 0.3441], ["H", 0.1667, 0.1667, 0.3441], ["H", 0.3333, 0.5, 0.3441], ["H", 0.5, 0.8333, 0.3441], ["H", 0.5, 0.3333, 0.3441], ["H", 0.6667, 0.6667, 0.3441], ["H", 0.8333, 0.0, 0.3441], ["H", 0.6667, 0.1667, 0.3441], ["H", 0.8333, 0.5, 0.3441], ["H", 0.0, 0.8333, 0.3441], ["H", 0.0, 0.3333, 0.3441], ["Si", 0.9935, 0.4973, 0.9974], ["Si", 0.172, 0.8367, 0.999], ["Si", 0.0026, 0.0034, 0.0021], ["Si", 0.1622, 0.3307, 0.9994], ["Si", 0.3312, 0.6645, 0.9997], ["Si", 0.3358, 0.1644, 0.0009], ["Si", 0.4969, 0.5048, 0.9995], ["Si", 0.6726, 0.8383, 0.0011], ["Si", 0.497, 0.0037, 0.0012], ["Si", 0.6643, 0.3351, 0.9997], ["Si", 0.835, 0.6723, 0.0007], ["Si", 0.8276, 0.1657, 0.9992], ["C", 0.1644, 0.6657, 0.012], ["C", 0.3322, 0.9996, 0.0156], ["C", 0.1693, 0.168, 0.0139], ["C", 0.33, 0.499, 0.0139], ["C", 0.5015, 0.8348, 0.0126], ["C", 0.4977, 0.337, 0.0132], ["C", 0.6666, 0.6687, 0.0137], ["C", 0.835, 0.0033, 0.0148], ["C", 0.6644, 0.1683, 0.0142], ["C", 0.8325, 0.504, 0.0132], ["C", 0.0031, 0.835, 0.0137], ["C", 0.9964, 0.3329, 0.0129], ["Si", 0.1658, 0.666, 0.0546], ["Si", 0.333, 0.9999, 0.0562], ["Si", 0.1673, 0.1672, 0.0555], ["Si", 0.3324, 0.4994, 0.0554], ["Si", 0.5004, 0.8336, 0.0552], ["Si", 0.4994, 0.3342, 0.0551], ["Si", 0.6665, 0.6666, 0.0556], ["Si", 0.8335, 0.001, 0.0559], ["Si", 0.6666, 0.1672, 0.0554], ["Si", 0.8336, 0.5009, 0.055], ["Si", 0.0009, 0.8332, 0.0555], ["Si", 0.9992, 0.3335, 0.0547], ["C", 0.1667, 0.5, 0.0692], ["C", 0.3333, 0.8333, 0.0692], ["C", 0.1667, 1.0, 0.0692], ["C", 0.3333, 0.3333, 0.0692], ["C", 0.5, 0.6667, 0.0692], ["C", 0.5, 0.1667, 0.0692], ["C", 0.6667, 0.5, 0.0692], ["C", 0.8333, 0.8333, 0.0692], ["C", 0.6667, 1.0, 0.0692], ["C", 0.8333, 0.3333, 0.0692], ["C", 0.0, 0.6667, 0.0692], ["C", 0.0, 0.1667, 0.0692], ["Si", 0.1667, 0.5, 0.1108], ["Si", 0.3333, 0.8333, 0.1108], ["Si", 0.1667, 1.0, 0.1108], ["Si", 0.3333, 0.3333, 0.1108], ["Si", 0.5, 0.6667, 0.1108], ["Si", 0.5, 0.1667, 0.1108], ["Si", 0.6667, 0.5, 0.1108], ["Si", 0.8333, 0.8333, 0.1108], ["Si", 0.6667, 1.0, 0.1108], ["Si", 0.8333, 0.3333, 0.1108], ["Si", 0.0, 0.6667, 0.1108], ["Si", 0.0, 0.1667, 0.1108], ["C", 0.1667, 0.6667, 0.1247], ["C", 0.3333, 0.0, 0.1247], ["C", 0.1667, 0.1667, 0.1247], ["C", 0.3333, 0.5, 0.1247], ["C", 0.5, 0.8333, 0.1247], ["C", 0.5, 0.3333, 0.1247], ["C", 0.6667, 0.6667, 0.1247], ["C", 0.8333, 0.0, 0.1247], ["C", 0.6667, 0.1667, 0.1247], ["C", 0.8333, 0.5, 0.1247], ["C", 0.0, 0.8333, 0.1247], ["C", 0.0, 0.3333, 0.1247], ["Si", 0.1667, 0.6667, 0.1663], ["Si", 0.3333, 0.0, 0.1663], ["Si", 0.1667, 0.1667, 0.1663], ["Si", 0.3333, 0.5, 0.1663], ["Si", 0.5, 0.8333, 0.1663], ["Si", 0.5, 0.3333, 0.1663], ["Si", 0.6667, 0.6667, 0.1663], ["Si", 0.8333, 0.0, 0.1663], ["Si", 0.6667, 0.1667, 0.1663], ["Si", 0.8333, 0.5, 0.1663], ["Si", 0.0, 0.8333, 0.1663], ["Si", 0.0, 0.3333, 0.1663], ["C", 1.0, 0.5, 0.18], ["C", 0.1667, 0.8333, 0.18], ["C", 0.0, 0.0, 0.18], ["C", 0.1667, 0.3333, 0.18], ["C", 0.3333, 0.6667, 0.18], ["C", 0.3333, 0.1667, 0.18], ["C", 0.5, 0.5, 0.18], ["C", 0.6667, 0.8333, 0.18], ["C", 0.5, 1.0, 0.18], ["C", 0.6667, 0.3333, 0.18], ["C", 0.8333, 0.6667, 0.18], ["C", 0.8333, 0.1667, 0.18], ["Si", 1.0, 0.5, 0.2217], ["Si", 0.1667, 0.8333, 0.2217], ["Si", 0.0, 0.0, 0.2217], ["Si", 0.1667, 0.3333, 0.2217], ["Si", 0.3333, 0.6667, 0.2217], ["Si", 0.3333, 0.1667, 0.2217], ["Si", 0.5, 0.5, 0.2217], ["Si", 0.6667, 0.8333, 0.2217], ["Si", 0.5, 1.0, 0.2217], ["Si", 0.6667, 0.3333, 0.2217], ["Si", 0.8333, 0.6667, 0.2217], ["Si", 0.8333, 0.1667, 0.2217], ["C", 0.1667, 0.6667, 0.2356], ["C", 0.3333, 0.0, 0.2356], ["C", 0.1667, 0.1667, 0.2356], ["C", 0.3333, 0.5, 0.2356], ["C", 0.5, 0.8333, 0.2356], ["C", 0.5, 0.3333, 0.2356], ["C", 0.6667, 0.6667, 0.2356], ["C", 0.8333, 0.0, 0.2356], ["C", 0.6667, 0.1667, 0.2356], ["C", 0.8333, 0.5, 0.2356], ["C", 0.0, 0.8333, 0.2356], ["C", 0.0, 0.3333, 0.2356], ["H", 0.1667, 0.6667, 0.2591], ["H", 0.3333, 0.0, 0.2591], ["H", 0.1667, 0.1667, 0.2591], ["H", 0.3333, 0.5, 0.2591], ["H", 0.5, 0.8333, 0.2591], ["H", 0.5, 0.3333, 0.2591], ["H", 0.6667, 0.6667, 0.2591], ["H", 0.8333, 0.0, 0.2591], ["H", 0.6667, 0.1667, 0.2591], ["H", 0.8333, 0.5, 0.2591], ["H", 0.0, 0.8333, 0.2591], ["H", 0.0, 0.3333, 0.2591], ["O", 0.9434, 0.0351, 0.8614], ["O", 0.1896, 0.7304, 0.8705], ["O", 0.0693, 0.1833, 0.909], ["O", 0.7337, 0.3989, 0.8011], ["Y", 0.2789, 0.2527, 0.9295], ["O", 0.7877, 0.3383, 0.9048], ["Si", 0.8091, 0.3378, 0.7795], ["Y", 0.2071, 0.5027, 0.7923], ["O", 0.3403, 0.6834, 0.6423], ["O", 0.1982, 0.1322, 0.6881], ["O", 0.8653, 0.0559, 0.8059], ["Si", 0.1525, 0.2448, 0.6765], ["O", 0.9138, 0.3636, 0.6867], ["O", 0.9933, 0.9845, 0.6384], ["O", 0.8021, 0.0875, 0.9044], ["Y", 0.6297, 0.5035, 0.7822], ["Si", 0.2541, 0.7197, 0.7306], ["O", 0.4878, 0.5173, 0.8645], ["O", 0.505, 0.7325, 0.9179], ["Y", 0.1754, 0.9504, 0.7153], ["O", 0.4485, 0.52, 0.8083], ["Si", 0.3196, 0.253, 0.767], ["O", 0.2181, 0.5792, 0.7498], ["O", 0.3399, 0.6585, 0.9638], ["O", 0.3004, 0.7371, 0.8049], ["O", 0.926, 0.8642, 0.7186], ["Si", 0.9235, 0.0443, 0.8966], ["O", 0.3136, 0.4716, 0.9186], ["O", 0.7692, 0.9443, 0.7534], ["O", 0.1269, 0.703, 0.7077], ["Si", 0.5179, 0.39, 0.8795], ["O", 0.1553, 0.3161, 0.9639], ["O", 0.9126, 0.8222, 0.7771], ["O", 0.7027, 0.8481, 0.9639], ["Y", 0.9251, 0.8968, 0.8216], ["O", 0.6745, 0.6632, 0.7466], ["O", 0.4133, 0.236, 0.795], ["O", 0.6692, 0.3597, 0.6398], ["O", 0.6314, 0.7598, 0.6914], ["Si", 0.6555, 0.4958, 0.6534], ["O", 0.0166, 0.5212, 0.6385], ["O", 0.6576, 0.4066, 0.8628], ["O", 0.4152, 0.9652, 0.9149], ["O", 0.537, 0.406, 0.9141], ["O", 0.7228, 0.1579, 0.7746], ["Si", 0.4522, 0.8407, 0.8209], ["Si", 0.7375, 0.0165, 0.7817], ["O", 0.1807, 0.4, 0.8426], ["Si", 0.823, 0.8232, 0.748], ["O", 0.2321, 0.0292, 0.9178], ["Si", 0.34, 0.0093, 0.6515], ["Y", 0.6122, 0.9678, 0.9312], ["O", 0.8088, 0.1483, 0.9637], ["O", 0.2383, 0.4046, 0.6926], ["O", 0.6386, 0.4752, 0.6885], ["Y", 0.8444, 0.8668, 0.6724], ["Y", 0.2945, 0.9727, 0.8744], ["O", 0.1937, 0.8658, 0.6388], ["Si", 0.8545, 0.8579, 0.9501], ["Si", 0.5444, 0.6248, 0.8351], ["O", 0.242, 0.0894, 0.7545], ["Y", 0.4793, 0.564, 0.7124], ["O", 0.3403, 0.1436, 0.9648], ["Si", 0.8556, 0.201, 0.6738], ["Si", 0.4191, 0.6003, 0.941], ["O", 0.5158, 0.4981, 0.6394], ["Y", 0.2992, 0.5818, 0.8795], ["Y", 0.9384, 0.2443, 0.8364], ["O", 0.5841, 0.899, 0.7972], ["O", 0.8691, 0.889, 0.9154], ["O", 0.935, 0.4794, 0.8575], ["O", 0.4768, 0.0033, 0.9654], ["O", 0.9705, 0.1498, 0.6833], ["O", 0.6586, 0.3395, 0.965], ["O", 0.3484, 0.1545, 0.6377], ["O", 0.6967, 0.1084, 0.6894], ["O", 0.1966, 0.8569, 0.9632], ["Y", 0.2783, 0.2621, 0.83], ["O", 0.1711, 0.0052, 0.8274], ["O", 0.482, 0.0031, 0.6369], ["Y", 0.3042, 0.9782, 0.7917], ["O", 0.4858, 0.7388, 0.8445], ["O", 0.8372, 0.7026, 0.9628], ["O", 0.3736, 0.7177, 0.7072], ["O", 0.0938, 0.507, 0.9019], ["Y", 0.7116, 0.3222, 0.7055], ["Y", 0.7692, 0.4966, 0.932], ["O", 0.493, 0.5285, 0.9631], ["O", 0.7397, 0.2084, 0.8521], ["O", 0.3649, 0.9926, 0.6855], ["O", 0.7101, 0.6937, 0.8265], ["O", 0.6758, 0.8628, 0.6391], ["O", 0.8334, 0.182, 0.6387], ["O", 0.7923, 0.397, 0.7473], ["O", 0.16, 0.3061, 0.6417], ["O", 0.2064, 0.2893, 0.7839], ["O", 0.4416, 0.3872, 0.7478], ["Si", 0.7728, 0.3514, 0.8693], ["O", 0.9383, 0.6507, 0.901], ["Y", 0.5236, 0.8724, 0.6737], ["Y", 0.9724, 0.3128, 0.9316], ["Y", 0.1499, 0.5531, 0.6754], ["O", 0.9703, 0.483, 0.9619], ["O", 0.4308, 0.9691, 0.8346], ["O", 0.372, 0.2361, 0.8718], ["O", 0.8015, 0.6503, 0.6416], ["Si", 0.0344, 0.6004, 0.8837], ["Si", 0.3251, 0.9925, 0.9433], ["O", 0.9925, 0.9914, 0.9659], ["O", 0.2932, 0.8681, 0.7486], ["O", 0.9655, 0.3734, 0.7941]]}, "structure_after_r2scan": {"lattice_angstrom": [[9.228, 5.328, 0.0], [-9.228, 5.328, 0.0], [0.0, 0.0, 45.434]], "sites_fractional": [["Si", 0.0034, 0.5033, 0.6036], ["Si", 0.1686, 0.8356, 0.6027], ["Si", 0.9983, 0.997, 0.6034], ["Si", 0.1635, 0.3251, 0.6052], ["Si", 0.3332, 0.6685, 0.6059], ["Si", 0.3358, 0.1661, 0.6017], ["Si", 0.4994, 0.5006, 0.6029], ["Si", 0.6688, 0.8402, 0.6037], ["Si", 0.4987, 0.9997, 0.6007], ["Si", 0.6676, 0.3353, 0.6026], ["Si", 0.8303, 0.6651, 0.6035], ["Si", 0.8351, 0.1693, 0.6028], ["C", 0.1696, 0.6696, 0.5897], ["C", 0.3333, 0.0002, 0.5874], ["C", 0.1673, 0.1643, 0.5897], ["C", 0.3304, 0.4982, 0.5919], ["C", 0.4993, 0.8326, 0.5896], ["C", 0.5007, 0.3348, 0.5889], ["C", 0.6662, 0.6695, 0.5899], ["C", 0.835, 0.0032, 0.589], ["C", 0.667, 0.1683, 0.5896], ["C", 0.8341, 0.501, 0.5896], ["C", 0.9983, 0.8296, 0.59], ["C", 0.0025, 0.3344, 0.59], ["Si", 0.1677, 0.6674, 0.5482], ["Si", 0.3329, 0.9996, 0.5469], ["Si", 0.1665, 0.1664, 0.548], ["Si", 0.3322, 0.4996, 0.5488], ["Si", 0.4994, 0.8325, 0.548], ["Si", 0.5, 0.3335, 0.5475], ["Si", 0.6668, 0.6675, 0.548], ["Si", 0.8337, 0.0007, 0.5478], ["Si", 0.6669, 0.1672, 0.5477], ["Si", 0.8337, 0.5005, 0.5479], ["Si", 0.9993, 0.8318, 0.548], ["Si", 0.001, 0.3334, 0.5483], ["C", 0.1667, 0.5, 0.534], ["C", 0.3333, 0.8333, 0.534], ["C", 0.1667, 1.0, 0.534], ["C", 0.3333, 0.3333, 0.534], ["C", 0.5, 0.6667, 0.534], ["C", 0.5, 0.1667, 0.534], ["C", 0.6667, 0.5, 0.534], ["C", 0.8333, 0.8333, 0.534], ["C", 0.6667, 1.0, 0.534], ["C", 0.8333, 0.3333, 0.534], ["C", 0.0, 0.6667, 0.534], ["C", 0.0, 0.1667, 0.534], ["Si", 0.1667, 0.5, 0.4923], ["Si", 0.3333, 0.8333, 0.4923], ["Si", 0.1667, 1.0, 0.4923], ["Si", 0.3333, 0.3333, 0.4923], ["Si", 0.5, 0.6667, 0.4923], ["Si", 0.5, 0.1667, 0.4923], ["Si", 0.6667, 0.5, 0.4923], ["Si", 0.8333, 0.8333, 0.4923], ["Si", 0.6667, 1.0, 0.4923], ["Si", 0.8333, 0.3333, 0.4923], ["Si", 0.0, 0.6667, 0.4923], ["Si", 0.0, 0.1667, 0.4923], ["C", 0.1667, 0.6667, 0.4784], ["C", 0.3333, 0.0, 0.4784], ["C", 0.1667, 0.1667, 0.4784], ["C", 0.3333, 0.5, 0.4784], ["C", 0.5, 0.8333, 0.4784], ["C", 0.5, 0.3333, 0.4784], ["C", 0.6667, 0.6667, 0.4784], ["C", 0.8333, 0.0, 0.4784], ["C", 0.6667, 0.1667, 0.4784], ["C", 0.8333, 0.5, 0.4784], ["C", 0.0, 0.8333, 0.4784], ["C", 0.0, 0.3333, 0.4784], ["Si", 0.1667, 0.6667, 0.4369], ["Si", 0.3333, 0.0, 0.4369], ["Si", 0.1667, 0.1667, 0.4369], ["Si", 0.3333, 0.5, 0.4369], ["Si", 0.5, 0.8333, 0.4369], ["Si", 0.5, 0.3333, 0.4369], ["Si", 0.6667, 0.6667, 0.4369], ["Si", 0.8333, 0.0, 0.4369], ["Si", 0.6667, 0.1667, 0.4369], ["Si", 0.8333, 0.5, 0.4369], ["Si", 0.0, 0.8333, 0.4369], ["Si", 0.0, 0.3333, 0.4369], ["C", 1.0, 0.5, 0.4232], ["C", 0.1667, 0.8333, 0.4232], ["C", 0.0, 0.0, 0.4232], ["C", 0.1667, 0.3333, 0.4232], ["C", 0.3333, 0.6667, 0.4232], ["C", 0.3333, 0.1667, 0.4232], ["C", 0.5, 0.5, 0.4232], ["C", 0.6667, 0.8333, 0.4232], ["C", 0.5, 1.0, 0.4232], ["C", 0.6667, 0.3333, 0.4232], ["C", 0.8333, 0.6667, 0.4232], ["C", 0.8333, 0.1667, 0.4232], ["Si", 1.0, 0.5, 0.3815], ["Si", 0.1667, 0.8333, 0.3815], ["Si", 0.0, 0.0, 0.3815], ["Si", 0.1667, 0.3333, 0.3815], ["Si", 0.3333, 0.6667, 0.3815], ["Si", 0.3333, 0.1667, 0.3815], ["Si", 0.5, 0.5, 0.3815], ["Si", 0.6667, 0.8333, 0.3815], ["Si", 0.5, 1.0, 0.3815], ["Si", 0.6667, 0.3333, 0.3815], ["Si", 0.8333, 0.6667, 0.3815], ["Si", 0.8333, 0.1667, 0.3815], ["C", 0.1667, 0.6667, 0.3676], ["C", 0.3333, 0.0, 0.3676], ["C", 0.1667, 0.1667, 0.3676], ["C", 0.3333, 0.5, 0.3676], ["C", 0.5, 0.8333, 0.3676], ["C", 0.5, 0.3333, 0.3676], ["C", 0.6667, 0.6667, 0.3676], ["C", 0.8333, 0.0, 0.3676], ["C", 0.6667, 0.1667, 0.3676], ["C", 0.8333, 0.5, 0.3676], ["C", 0.0, 0.8333, 0.3676], ["C", 0.0, 0.3333, 0.3676], ["H", 0.1667, 0.6667, 0.3441], ["H", 0.3333, 0.0, 0.3441], ["H", 0.1667, 0.1667, 0.3441], ["H", 0.3333, 0.5, 0.3441], ["H", 0.5, 0.8333, 0.3441], ["H", 0.5, 0.3333, 0.3441], ["H", 0.6667, 0.6667, 0.3441], ["H", 0.8333, 0.0, 0.3441], ["H", 0.6667, 0.1667, 0.3441], ["H", 0.8333, 0.5, 0.3441], ["H", 0.0, 0.8333, 0.3441], ["H", 0.0, 0.3333, 0.3441], ["Si", 0.9939, 0.4956, 0.9973], ["Si", 0.1718, 0.835, 0.9989], ["Si", 0.0024, 0.0015, 0.0021], ["Si", 0.1621, 0.3293, 0.9995], ["Si", 0.3321, 0.6633, 0.9993], ["Si", 0.3356, 0.1624, 0.0011], ["Si", 0.4966, 0.5023, 0.9995], ["Si", 0.6728, 0.8364, 0.0012], ["Si", 0.4973, 0.0025, 0.0012], ["Si", 0.6644, 0.3338, 0.9996], ["Si", 0.8347, 0.6698, 0.0007], ["Si", 0.8271, 0.1632, 0.9993], ["C", 0.165, 0.6644, 0.0118], ["C", 0.3322, 0.9978, 0.0156], ["C", 0.1691, 0.1664, 0.0138], ["C", 0.3301, 0.4978, 0.0137], ["C", 0.5017, 0.8337, 0.0124], ["C", 0.4978, 0.3354, 0.0132], ["C", 0.6662, 0.6665, 0.0136], ["C", 0.8352, 0.0016, 0.0148], ["C", 0.6645, 0.1672, 0.0141], ["C", 0.8328, 0.5024, 0.0131], ["C", 0.0029, 0.8333, 0.0136], ["C", 0.9963, 0.3311, 0.0129], ["Si", 0.1659, 0.6657, 0.0544], ["Si", 0.3329, 0.9995, 0.0561], ["Si", 0.1672, 0.1668, 0.0555], ["Si", 0.3323, 0.4991, 0.0552], ["Si", 0.5005, 0.8334, 0.0551], ["Si", 0.4993, 0.3339, 0.0551], ["Si", 0.6663, 0.6661, 0.0555], ["Si", 0.8336, 0.0007, 0.0559], ["Si", 0.6665, 0.167, 0.0553], ["Si", 0.8336, 0.5006, 0.0549], ["Si", 0.001, 0.8328, 0.0554], ["Si", 0.9991, 0.3331, 0.0547], ["C", 0.1667, 0.5, 0.0692], ["C", 0.3333, 0.8333, 0.0692], ["C", 0.1667, 1.0, 0.0692], ["C", 0.3333, 0.3333, 0.0692], ["C", 0.5, 0.6667, 0.0692], ["C", 0.5, 0.1667, 0.0692], ["C", 0.6667, 0.5, 0.0692], ["C", 0.8333, 0.8333, 0.0692], ["C", 0.6667, 1.0, 0.0692], ["C", 0.8333, 0.3333, 0.0692], ["C", 0.0, 0.6667, 0.0692], ["C", 0.0, 0.1667, 0.0692], ["Si", 0.1667, 0.5, 0.1108], ["Si", 0.3333, 0.8333, 0.1108], ["Si", 0.1667, 1.0, 0.1108], ["Si", 0.3333, 0.3333, 0.1108], ["Si", 0.5, 0.6667, 0.1108], ["Si", 0.5, 0.1667, 0.1108], ["Si", 0.6667, 0.5, 0.1108], ["Si", 0.8333, 0.8333, 0.1108], ["Si", 0.6667, 1.0, 0.1108], ["Si", 0.8333, 0.3333, 0.1108], ["Si", 0.0, 0.6667, 0.1108], ["Si", 0.0, 0.1667, 0.1108], ["C", 0.1667, 0.6667, 0.1247], ["C", 0.3333, 0.0, 0.1247], ["C", 0.1667, 0.1667, 0.1247], ["C", 0.3333, 0.5, 0.1247], ["C", 0.5, 0.8333, 0.1247], ["C", 0.5, 0.3333, 0.1247], ["C", 0.6667, 0.6667, 0.1247], ["C", 0.8333, 0.0, 0.1247], ["C", 0.6667, 0.1667, 0.1247], ["C", 0.8333, 0.5, 0.1247], ["C", 0.0, 0.8333, 0.1247], ["C", 0.0, 0.3333, 0.1247], ["Si", 0.1667, 0.6667, 0.1663], ["Si", 0.3333, 0.0, 0.1663], ["Si", 0.1667, 0.1667, 0.1663], ["Si", 0.3333, 0.5, 0.1663], ["Si", 0.5, 0.8333, 0.1663], ["Si", 0.5, 0.3333, 0.1663], ["Si", 0.6667, 0.6667, 0.1663], ["Si", 0.8333, 0.0, 0.1663], ["Si", 0.6667, 0.1667, 0.1663], ["Si", 0.8333, 0.5, 0.1663], ["Si", 0.0, 0.8333, 0.1663], ["Si", 0.0, 0.3333, 0.1663], ["C", 1.0, 0.5, 0.18], ["C", 0.1667, 0.8333, 0.18], ["C", 0.0, 0.0, 0.18], ["C", 0.1667, 0.3333, 0.18], ["C", 0.3333, 0.6667, 0.18], ["C", 0.3333, 0.1667, 0.18], ["C", 0.5, 0.5, 0.18], ["C", 0.6667, 0.8333, 0.18], ["C", 0.5, 1.0, 0.18], ["C", 0.6667, 0.3333, 0.18], ["C", 0.8333, 0.6667, 0.18], ["C", 0.8333, 0.1667, 0.18], ["Si", 1.0, 0.5, 0.2217], ["Si", 0.1667, 0.8333, 0.2217], ["Si", 0.0, 0.0, 0.2217], ["Si", 0.1667, 0.3333, 0.2217], ["Si", 0.3333, 0.6667, 0.2217], ["Si", 0.3333, 0.1667, 0.2217], ["Si", 0.5, 0.5, 0.2217], ["Si", 0.6667, 0.8333, 0.2217], ["Si", 0.5, 1.0, 0.2217], ["Si", 0.6667, 0.3333, 0.2217], ["Si", 0.8333, 0.6667, 0.2217], ["Si", 0.8333, 0.1667, 0.2217], ["C", 0.1667, 0.6667, 0.2356], ["C", 0.3333, 0.0, 0.2356], ["C", 0.1667, 0.1667, 0.2356], ["C", 0.3333, 0.5, 0.2356], ["C", 0.5, 0.8333, 0.2356], ["C", 0.5, 0.3333, 0.2356], ["C", 0.6667, 0.6667, 0.2356], ["C", 0.8333, 0.0, 0.2356], ["C", 0.6667, 0.1667, 0.2356], ["C", 0.8333, 0.5, 0.2356], ["C", 0.0, 0.8333, 0.2356], ["C", 0.0, 0.3333, 0.2356], ["H", 0.1667, 0.6667, 0.2591], ["H", 0.3333, 0.0, 0.2591], ["H", 0.1667, 0.1667, 0.2591], ["H", 0.3333, 0.5, 0.2591], ["H", 0.5, 0.8333, 0.2591], ["H", 0.5, 0.3333, 0.2591], ["H", 0.6667, 0.6667, 0.2591], ["H", 0.8333, 0.0, 0.2591], ["H", 0.6667, 0.1667, 0.2591], ["H", 0.8333, 0.5, 0.2591], ["H", 0.0, 0.8333, 0.2591], ["H", 0.0, 0.3333, 0.2591], ["O", 0.9409, 0.0208, 0.8613], ["O", 0.1895, 0.7203, 0.8708], ["O", 0.0702, 0.1776, 0.9082], ["O", 0.7163, 0.3699, 0.8022], ["Y", 0.2758, 0.2485, 0.931], ["O", 0.7879, 0.3327, 0.9052], ["Si", 0.7858, 0.3047, 0.7802], ["Y", 0.1838, 0.4736, 0.7904], ["O", 0.336, 0.6759, 0.6422], ["O", 0.1838, 0.1119, 0.6864], ["O", 0.8431, 0.0231, 0.8067], ["Si", 0.1459, 0.2319, 0.6757], ["O", 0.9019, 0.3523, 0.6871], ["O", 0.9887, 0.9801, 0.6382], ["O", 0.8027, 0.0804, 0.9038], ["Y", 0.6165, 0.4723, 0.7808], ["Si", 0.2429, 0.7016, 0.7301], ["O", 0.4734, 0.4927, 0.8633], ["O", 0.5163, 0.7297, 0.9184], ["Y", 0.1661, 0.9318, 0.714], ["O", 0.4388, 0.4959, 0.8072], ["Si", 0.3084, 0.2337, 0.7651], ["O", 0.1895, 0.5556, 0.7486], ["O", 0.3429, 0.6565, 0.9633], ["O", 0.2817, 0.7036, 0.8046], ["O", 0.9182, 0.8456, 0.7181], ["Si", 0.9241, 0.0365, 0.8965], ["O", 0.3145, 0.469, 0.9182], ["O", 0.7602, 0.9221, 0.7529], ["O", 0.1244, 0.6933, 0.7057], ["Si", 0.5117, 0.3709, 0.8782], ["O", 0.1535, 0.3135, 0.9639], ["O", 0.9103, 0.8075, 0.7768], ["O", 0.7048, 0.8454, 0.9641], ["Y", 0.9159, 0.8718, 0.8219], ["O", 0.6703, 0.6424, 0.7464], ["O", 0.4034, 0.2174, 0.7929], ["O", 0.6675, 0.356, 0.6393], ["O", 0.6259, 0.7474, 0.691], ["Si", 0.6547, 0.4917, 0.6531], ["O", 0.0131, 0.5144, 0.6385], ["O", 0.6642, 0.4093, 0.8641], ["O", 0.4143, 0.9547, 0.915], ["O", 0.5208, 0.382, 0.913], ["O", 0.7004, 0.1252, 0.7755], ["Si", 0.4355, 0.8104, 0.8192], ["Si", 0.7196, 0.9853, 0.7815], ["O", 0.1649, 0.3735, 0.8413], ["Si", 0.8173, 0.8033, 0.7479], ["O", 0.2403, 0.0301, 0.9173], ["Si", 0.3397, 0.0075, 0.6516], ["Y", 0.6132, 0.9622, 0.9314], ["O", 0.8069, 0.1435, 0.9638], ["O", 0.2354, 0.3894, 0.6924], ["O", 0.6353, 0.4664, 0.688], ["Y", 0.8415, 0.8647, 0.6724], ["Y", 0.3006, 0.9632, 0.8745], ["O", 0.1931, 0.8645, 0.6389], ["Si", 0.8549, 0.8533, 0.9503], ["Si", 0.5339, 0.6015, 0.8339], ["O", 0.2331, 0.0706, 0.7526], ["Y", 0.4775, 0.5503, 0.7116], ["O", 0.3399, 0.1404, 0.965], ["Si", 0.848, 0.1919, 0.6735], ["Si", 0.4214, 0.5976, 0.9405], ["O", 0.5152, 0.4948, 0.6393], ["Y", 0.2845, 0.5551, 0.8772], ["Y", 0.9223, 0.2142, 0.8365], ["O", 0.5634, 0.8611, 0.7947], ["O", 0.87, 0.8823, 0.9155], ["O", 0.9345, 0.4769, 0.8575], ["O", 0.4778, 0.0024, 0.9652], ["O", 0.9644, 0.1424, 0.683], ["O", 0.6589, 0.3382, 0.9648], ["O", 0.3504, 0.1533, 0.6377], ["O", 0.6892, 0.0939, 0.6886], ["O", 0.1965, 0.854, 0.963], ["Y", 0.2682, 0.2414, 0.8286], ["O", 0.1629, 0.9892, 0.8259], ["O", 0.48, 0.9982, 0.6372], ["Y", 0.2942, 0.9614, 0.7909], ["O", 0.4732, 0.7137, 0.8434], ["O", 0.8368, 0.6977, 0.9627], ["O", 0.3675, 0.7005, 0.7081], ["O", 0.0889, 0.4942, 0.9015], ["Y", 0.6938, 0.3023, 0.7049], ["Y", 0.7597, 0.4896, 0.9312], ["O", 0.4921, 0.5218, 0.9627], ["O", 0.7353, 0.2022, 0.8528], ["O", 0.365, 0.9909, 0.6857], ["O", 0.7005, 0.6714, 0.8262], ["O", 0.6726, 0.858, 0.6392], ["O", 0.8308, 0.1781, 0.6384], ["O", 0.7607, 0.3632, 0.7483], ["O", 0.1534, 0.3005, 0.6415], ["O", 0.195, 0.2685, 0.7822], ["O", 0.4307, 0.3666, 0.7457], ["Si", 0.7752, 0.3481, 0.8697], ["O", 0.939, 0.6444, 0.9018], ["Y", 0.5147, 0.8573, 0.6734], ["Y", 0.9698, 0.3076, 0.9324], ["Y", 0.1441, 0.5373, 0.6748], ["O", 0.9704, 0.4787, 0.9619], ["O", 0.4208, 0.9439, 0.8323], ["O", 0.3798, 0.215, 0.8672], ["O", 0.8001, 0.6463, 0.6414], ["Si", 0.0338, 0.5936, 0.8842], ["Si", 0.3271, 0.9889, 0.9434], ["O", 0.9928, 0.9883, 0.9657], ["O", 0.2826, 0.8487, 0.7484], ["O", 0.9443, 0.3403, 0.7933]]}, "definitions": "The barrier for holes is the channel's valence edge less the insulator's, and that for electrons is the insulator's conduction edge less the channel's. By our own rule, the glass's valence edge passes over one filled level for every 20 anions, which in oxides usually puts it 0.2 to 0.7 eV under the highest, and with nitrogen can put it further. Its conduction edge passes over up to as many empty levels that are spread over fewer than ten atoms.", "run_times": ["r²SCAN and HSE06 on the channel's crystal (8 atoms): 8 s on 16 vCPUs (Intel Xeon).", "melt, quench and vibrations of the glass with PET-MAD, 6 runs (110 atoms): 1,613 to 2,934 s each on 4 vCPUs (AMD EPYC).", "r²SCAN relaxation of the glass in the DFT code, 6 runs (110 atoms): 93 to 789 s each on 16 vCPUs (AMD EPYC, Intel Xeon).", "levels of the glass in the DFT code, once with HSE06 and twice with dielectric-dependent PBE0, 6 runs (110 atoms): 239 to 396 s each on 16 vCPUs (AMD EPYC, Intel Xeon).", "melt and quench of the insulator on the channel with PET-MAD, 10 runs (279 atoms): 650 to 1,751 s each on 16 vCPUs (AMD EPYC, Intel Xeon).", "r²SCAN relaxation of the stack in the DFT code, 10 runs (375 atoms): 175 to 555 s each on 16 vCPUs (AMD EPYC, Intel Xeon)."]}